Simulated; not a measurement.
{"property": "binding of a point defect to a dislocation", "host": "Ge", "host_structure": "diamond-cubic", "dislocation": "90° Shockley partial", "burgers_vector": "1/6⟨112⟩, 2.32 Å long", "line": "⟨110⟩", "glide_plane": "{111}", "form": "glide set, with the single-period reconstruction, which in r²SCAN lies 0.05 eV/Å above the lowest form found", "defect": "interstitial Na", "series": ["Interstitials at the 90° Shockley partial (single period) in Ge, by defect", "Interstitial Na at the dislocations of Ge, by dislocation", "Interstitial Na at the 90° Shockley partial (single period) in diamond-cubic elements, by host"], "definition": "The defect's energy in the perfect crystal less that at its best place found at the core, each over the same cell without it, so that a positive value means attraction. The defect is defined by the atoms added and removed, and may take any shape. The main value has the Fermi level at the middle of each method's own gap, and on each side the charge that HSE06 makes stable there, among those found. The cores' own bands keep their filling.", "cell": "A periodic cell of 576 atoms, 16.1 Å long along the line, has two straight dislocations of opposite sign, joined by a ribbon of intrinsic stacking fault. Each lies 20 Å from the nearest other, and the cell was strained to cancel its mean stress, except along the line. One dislocation takes the defect.", "method": "Plane-wave PAW DFT in our DFT code, at 0 K, with no vibrations or spin–orbit coupling. Every run has a cutoff of 330 eV (the middle of its fade, and below the program's default for many elements), with our DFT code's larger frozen core for Ge, and Gaussian smearing of 0.01 eV. r²SCAN relaxed the structures, at its own lattice. The values in HSE06 and a dielectric-dependent r²SCAN hybrid (5.6% exact exchange, which is 1/ε∞ in r²SCAN) are single points on those. Each supercell's energy follows our DFT code's search for lower electronic states, magnetic ones included. The reference is a perfect supercell of 576 atoms with the same length along the line. Forces are under 0.02 eV/Å, at the k-point (¼, ¼, ¼). Charged cells have Kumagai and Oba's correction, with r²SCAN's static permittivity (a mean of 17.7), and the two cells are aligned by the potential at the atoms farthest from the cores. A charge counts only where our own test finds its carriers bound to the defect, and not spread through the cell or along a core. A carrier that only a hybrid's own relaxation would trap is missed.", "search": "At the core the learned potential PET-MAD made 96 relaxations, from unlike hollows and other places and from random leaps. At each charge of the main search another learned potential relaxed 76 starts. In 96 more in all, the interstitial had changed places with a near atom. DFT relaxed 16 structures: the lowest of those, and at other charges its own lowest. The perfect crystal was searched likewise, with 2 in DFT.", "known_errors": "This kind of calculation missed its small check against measurements. In Si, r²SCAN binds neutral O 44% and neutral B 90% more strongly than measured, and neutral Au 53% more weakly, though measurements average over sites. A weaker check of sites, mostly against images of nitride alloys, passed with 9 of 10: in eight cases in GaN, AlN and diamond (four from one experiment) r²SCAN puts the solute on the observed side of the core, as its size alone would, and in GaN it picks the dislocation that gathers more Al, but not the one that gathers more Mg. Binding energies in other hosts, and the charge levels, are unchecked. In 15 repeats, a cell with 1.8 times the atoms changed r²SCAN's binding by 0.025 eV (3%) on average, and by up to 0.08 eV (20%) for a charged dopant in GaAs. In 5, a longer line changed it by 0.016 eV (1%) on average. In 29 random cases, two searches from different seeds, one twice as wide and neither with exchanges of atoms, gave main values within 0.05 eV in 25. For a vacancy and an interstitial in SiC they differed by 0.6 and 0.7 eV (19 and 66%). In 6 cases the energy at some charge differed by over 0.1 eV, so the other charges and the levels are less sure. On 67 bindings in 14 semiconductors, r²SCAN in VASP differed by 0.024 eV (2%) on average, and at most by 0.18 eV (43%), for Cu in InP. That leaves out five in which VASP ended in another spin state, and those in which it gave no value. In 58 tests of r²SCAN, PBEsol and RPBE on small cells, these settings gave forces within 0.5% of those at 600 eV with the default cores.", "doubts": ["Some of these results are doubtful; see the notes after them."], "charge": {"at_the_core": 1, "in_the_perfect_crystal": 1}, "binding_energy_eV": {"r²SCAN": 1.04, "HSE06": 1.04, "dielectric-dependent r²SCAN hybrid": 1.04}, "agreement": "All find attraction. They span 0.00 eV, or 0% of their mean size.", "by_charge": {"+3": {"r²SCAN at the core": "leaves holes in a band", "r²SCAN in the perfect crystal": "not calculated"}, "+1": {"r²SCAN at the core": "11 Ge at 2.80–3.43 Å, 0.0 μB", "r²SCAN in the perfect crystal": "10 Ge at 2.61–2.90 Å, 0.0 μB", "binding_eV": {"r²SCAN": 1.04, "HSE06": 1.04}}, "0": {"r²SCAN at the core": "leaves electrons in a band", "r²SCAN in the perfect crystal": "leaves electrons in a band"}, "−1": {"r²SCAN at the core": "12 Ge at 2.69–3.31 Å, 0.0 μB, but not stable while the clean core is neutral, so the core itself may hold these carriers", "r²SCAN in the perfect crystal": "not calculated"}}, "charge_levels": {"about": "Transitions between the charges that count, in eV above the perfect crystal's valence edge, so with no shallow, hydrogen-like ones. HSE06 has only the charges that r²SCAN makes stable, or nearly so, in or near its gap, at the core or in the crystal. The core's are given only within the window in which the clean core stays neutral, as judged by the clean array's bands and by opening a bond to trap two carriers.", "r²SCAN": {"crystal's_gap": 0.34, "in_the_perfect_crystal": "none found", "window": [0.02, 0.25], "at_the_core": "none found", "binding_eV_with_the_Fermi_level_at_the_window's_ends": [1.04, 1.04]}, "HSE06": {"crystal's_gap": 0.77, "in_the_perfect_crystal": "none found", "window": [0.04, 0.61], "at_the_core": "none found", "binding_eV_with_the_Fermi_level_at_the_window's_ends": [1.04, 1.04]}}, "by_place": {"about": "r²SCAN's binding at each unlike place that it relaxed, with the charge +1 there and in the perfect crystal.", "columns": ["x from the core's middle (Å)", "y", "the clean site's volume (% over the crystal's)", "nearest atoms", "binding (eV)"], "rows": [[3.2, 1.2, 1.3, "11 Ge at 2.80–3.43 Å", 1.04], [0.5, 0.8, 2.6, "9 Ge at 2.71–3.09 Å", 0.86], [-0.2, 1.6, 4.5, "11 Ge at 2.68–3.34 Å", 0.71], [3.4, 1.5, 2.7, "11 Ge at 2.64–3.19 Å", 0.52], [3.9, -1.8, -0.8, "11 Ge at 2.64–3.19 Å", 0.42], [-0.5, 4.3, 5.3, "10 Ge at 2.63–3.02 Å", 0.28]]}, "structures_in_r²SCAN": {"about": "Of the main states. Atoms are given in Å from the guest, with z along the line, and at the core y normal to {111}. The crystal's nearest neighbours are 2.46 Å apart. An interstitial's clean site is the six nearest atoms of the clean cell. A Löwdin charge depends on its basis, and suits only a comparison of the two places.", "clean_core": {"period_ang": 4.02, "in_8.03_ang_of_line": {"rings_of_3_4_5_or_7_atoms": {"5": 2, "7": 6}, "atoms_without_their_four_usual_neighbours": {}}, "shortest_and_longest_bonds_ang": {"Ge–Ge": [2.4, 2.56]}, "least_and_greatest_bond_angle_deg": [96, 134]}, "at_the_core": {"ang_from_the_core's_middle": 3.4, "side": "away from the extra half-plane (stretched)", "clean_site's_Voronoi_volume_percent_over_the_crystal's": 1.3, "electron's_potential_energy_at_the_clean_site_over_the_far_atoms'_eV": -0.0, "nearest_atoms": "11 Ge at 2.80–3.43 Å", "host_atoms_that_moved_over_0.3_bonds": 2, "Lowdin_charge_e": 0.76, "moment_added_to_the_cell_muB": 0.0, "charge_correction_eV": 0.04, "atoms": ["Na 0.00 0.00 0.00", "Ge 2.63 -0.94 0.15", "Ge -1.54 1.56 -1.85", "Ge 2.38 1.60 0.15", "Ge -2.21 -0.90 -1.61", "Ge -2.08 -1.93 0.72", "Ge -0.88 -0.94 2.63", "Ge -1.23 1.55 2.27", "Ge 1.01 2.30 -1.87", "Ge 1.63 -1.89 -2.03", "Ge 1.54 -1.72 2.29", "Ge 1.13 2.40 2.18", "Ge -2.60 2.33 0.24", "Ge -0.67 -1.91 -3.19"]}, "in_the_perfect_crystal": {"nearest_atoms": "10 Ge at 2.61–2.90 Å", "host_atoms_that_moved_over_0.3_bonds": 0, "Lowdin_charge_e": 0.76, "moment_added_to_the_cell_muB": 0.0, "charge_correction_eV": 0.05, "atoms": ["Na 0.00 0.00 0.00", "Ge 1.23 -0.87 2.13", "Ge 1.23 -0.87 -2.13", "Ge -2.46 -0.87 0.00", "Ge 0.00 2.61 0.00", "Ge -2.36 1.67 0.00", "Ge 1.18 1.67 2.05", "Ge 1.18 1.67 -2.05", "Ge -1.18 -1.67 -2.05", "Ge -1.18 -1.67 2.05", "Ge 2.37 -1.67 0.00"]}}, "notes_on_the_results": {"doubts": ["With the guest taken out again, the dislocation relaxed up to 0.39 eV below the clean cell in r²SCAN. In every method such a fall is taken off the binding of each state whose core has changed in that way, which for the main one is 0.39 eV in r²SCAN, 0.40 eV in HSE06 and 0.40 eV in the dielectric-dependent r²SCAN hybrid. A state that is only about halfway there is unsure by the whole fall, and a level includes any difference between its two charges' falls.", "Our DFT code warned of gap_may_close in HSE06 and the dielectric-dependent r²SCAN hybrid."]}, "run_times": ["r²SCAN relaxation of the host alone in the dipole's cell, with a search for lower electronic states, in our DFT code (576 atoms): 386 s on 32 vCPUs (AMD EPYC).", "a search of a defect's sites and shapes, with the learned potential PET-MAD, 2 runs (576 atoms): 169 to 370 s each on 16 vCPUs (AMD EPYC, Intel Xeon).", "r²SCAN relaxation of the defect in the dipole's cell, with a search for lower electronic states, in our DFT code, 16 runs (577 atoms): 27 to 62 s each on one H100.", "relaxations with a learned potential, and not DFT, 12 runs (577 atoms): 6 to 11 s each on one shared H100.", "r²SCAN relaxation of the host after the guest has left, in the dipole's cell, with a search for lower electronic states, in our DFT code (576 atoms): 34 s on one H100.", "HSE06 single point of the defect in the dipole's cell, with a search for lower electronic states, in our DFT code, 2 runs (577 atoms): 53 to 55 s each on one H100.", "HSE06 single point of the host alone in the dipole's cell, with a search for lower electronic states, in our DFT code (576 atoms): 48 s on one H200.", "HSE06 single point of the host after the guest has left, in the dipole's cell, with a search for lower electronic states, in our DFT code (576 atoms): 50 s on one H100.", "r²SCAN relaxation of carriers that the clean core traps, in the dipole's cell, with a search for lower electronic states, in our DFT code, 2 runs (576 atoms): 402 to 1,248 s each on 32 vCPUs (AMD EPYC).", "dielectric-dependent r²SCAN hybrid single point of the defect in the dipole's cell, with a search for lower electronic states, in our DFT code (577 atoms): 66 s on one H100.", "dielectric-dependent r²SCAN hybrid single point of the host alone in the dipole's cell, with a search for lower electronic states, in our DFT code (576 atoms): 57 s on one H200.", "dielectric-dependent r²SCAN hybrid single point of the host after the guest has left, in the dipole's cell, with a search for lower electronic states, in our DFT code (576 atoms): 74 s on one H100.", "r²SCAN relaxation of the host alone in the perfect supercell, with a search for lower electronic states, in our DFT code (576 atoms): 359 s on 32 vCPUs (AMD EPYC).", "r²SCAN relaxation of the defect in the perfect supercell, with a search for lower electronic states, in our DFT code, 2 runs (577 atoms): 27 to 53 s each on one H100.", "HSE06 single point of the defect in the perfect supercell, with a search for lower electronic states, in our DFT code (577 atoms): 50 s on one H100.", "HSE06 single point of the host alone in the perfect supercell, with a search for lower electronic states, in our DFT code (576 atoms): 46 s on one H200.", "dielectric-dependent r²SCAN hybrid single point of the defect in the perfect supercell, with a search for lower electronic states, in our DFT code (577 atoms): 63 s on one H100.", "dielectric-dependent r²SCAN hybrid single point of the host alone in the perfect supercell, with a search for lower electronic states, in our DFT code (576 atoms): 62 s on one H200."]}